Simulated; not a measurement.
{"step": "SiBrCl3* → SiBrCl2* + Cl*", "face": "tetragonal WSi₂(112)", "about": "Part of a network of reactions for the thermal atomic layer deposition of WSi2 on itself. The slab was cut from the crystal at rev-vdW-DF2's lattice (a = 3.226, c = 7.858 Å), and is 8.4 Å thick, with its lowest 57% of atoms held and Si outermost. In rev-vdW-DF2 it had the lowest surface energy of 19 endings of 9 low-index faces that aren't polar, each in its smallest cell, at chemical potentials midway between those of the film's equilibria with its two neighbouring solids. In rev-vdW-DF2's tests of this slab with Cl, CO and an adatom, a finer k-mesh than the energies' moved an energy of adsorption by up to 0.005 eV (0.3%), a wider cell (where the site was the same) by 0.04 eV (2.4%), and more held layers by 0.09 eV (5.5%), where the percentages are of those energies' mean size. Its outer atoms shift off their symmetric places, in patterns that lie within 0.02 eV a cell of one another. The film is taken to be this form of the crystal, though it may grow in another, or be amorphous.", "method": "Plane-wave PAW DFT in our DFT code. rev-vdW-DF2 made the structures and vibrations, from starts that learned potentials proposed, and r²SCAN+rVV10, optB88-vdW and RPBE are single points on those structures. optB88-vdW is close kin to rev-vdW-DF2, so their agreement shows little, and RPBE has no dispersion, so it binds large fragments too weakly. A star marks what is adsorbed. Each fragment is alone in its cell on a clean face, where a film that grows is crowded and rough. Energies are electronic, with no zero-point energy unless they say so. The slab is W24Si60, with its lowest 48 atoms held, in a cell of 1.24 nm² by 27.5 Å, with a dipole correction. Its k-mesh is 2×2 shifted for structures and 3×3 for energies, which are extrapolated from a Gaussian smearing of 0.2 eV. Each energy had a search for lower electronic states. rev-vdW-DF2's also tested for a magnet, and the other methods have spin only where it found one. Wavenumbers are with the slab held still, so by the reduced mass the stretch of a bond to one of its atoms is too low, by up to about half where that atom is much the lighter. Reactants and products are each at their lowest found, and apart, from runs that aren't among those timed here. For a metal complex that any cycle doses, a whole silane, H2, O2, O3 and N2O, that is only among the forms in which it lands from the gas. Free molecules and solids were relaxed in rev-vdW-DF2 too, in cells and meshes of their own, and each method has one cutoff for them and the slab. Atoms count as bonded within 1.22 times the sum of their covalent radii plus 0.1 Å, and hollows of different stacking aren't told apart.", "search": "The learned potential PET-MAD began 18 scans and 40 guesses with the bonds half made, and refined the lowest, which it also tried at 24 other places. Another learned potential climbed from 32 copies of the lowest tops. DFT tried 3 of the lowest paths, and a lower one may exist. Moves between sites and conformers are taken to be faster than the step. One calculator jumped between all these structures, which is the likely cause of any warning on its trajectory's energy.", "known_errors": ["Against 15 barriers of small molecules on Ru, Rh, Ir and NiAl, derived from measurements (three are those of functionals that match molecular beams, one of them RPBE), the mean absolute error was 0.41 eV (46% of the mean size) in rev-vdW-DF2, 0.50 (55%) in r²SCAN+rVV10, 0.35 (39%) in optB88-vdW and 0.16 (18%) in RPBE. On average rev-vdW-DF2 put the 7 from the gas 0.56 eV (77%) too low, the 5 splittings on the surface 0.29 eV (31%) too low and the 3 recombinations 0.28 eV (22%) too high. In rev-vdW-DF2, 29 differences between them of over 0.2 eV (0.87 on average) were 58% off, and 86% had the right sign. So rev-vdW-DF2 missed our pass mark (0.2 eV and 25%, with differences under 50% off and 85% right in sign). RPBE met it. Trends between faces are barely tested. No measured case had a halogen, a precursor or a large ligand, or was on Mo or a silicide.", "A random 162 steps were searched again on PET-MAD alone, about three times as hard and from another seed. In rev-vdW-DF2 its top was over 0.1 eV lower (about 14% of a typical barrier) in 24, and that much higher in 11. Only 10 of the lower ones were converged saddles that lead to the products, and those were at most 0.5 eV lower.", "As a test of the program alone, VASP made r²SCAN+rVV10 single points on the same structures for 1099 steps of smaller fragments without spin. Its barriers differed from our DFT code's by a mean 0.004 eV (0.6% of their mean size), and by at most 0.03."], "outcome": "The top is a saddle that was converged on DFT's forces, with a negative curvature along its mode. DFT relaxations from its two sides gave the structures before and after it. Those could stop at 0.05 eV/Å, so either may be a shelf and no true minimum.", "top_above_the_reactants_eV": {"r²SCAN+rVV10": 0.83, "RPBE": 0.85}, "top_above_the_free_molecule_eV": {"r²SCAN+rVV10": 0.37, "optB88-vdW": 0.17, "RPBE": 1.1, "signs": "agree"}, "reaction_energy_eV": {"rev-vdW-DF2": -1.55, "r²SCAN+rVV10": -1.68, "optB88-vdW": -1.55, "RPBE": -1.46, "range": "0.22 eV, 14% of their mean size (0.13 eV without RPBE)", "signs": "agree"}, "rates": {"about": "By transition-state theory, at kT/h over the highest in free energy of the top and the two sides, with no tunnelling, diffusion or count of equivalent paths. Where two fragments meet, a constant is per site, and is to be multiplied by both coverages. The adsorbate's atoms vibrate harmonically on a rigid slab, with imaginary modes and those under 50 cm⁻¹ raised to that, which understates the entropy of what is loosely bound.", "°C": [200, 300, 400], "forward": {"rev-vdW-DF2_zero_point_change_to_the_top_eV": -0.05, "rev-vdW-DF2_prefactor_over_the_top_at_300_°C_per_s": "1.6e+13", "log10_rate_constant_per_s": {"rev-vdW-DF2": [5.9, 7.2, 8.2], "r²SCAN+rVV10": [4.8, 6.4, 7.4], "optB88-vdW": [5.9, 7.3, 8.2], "RPBE": [4.6, 6.2, 7.3], "range": [1.3, 1.1, 0.9], "range_without_RPBE": [1.1, 0.9, 0.8]}}, "backward": {"rev-vdW-DF2_zero_point_change_to_the_top_eV": -0.03, "rev-vdW-DF2_prefactor_over_the_top_at_300_°C_per_s": "1.9e+13", "log10_rate_constant_per_s": {"rev-vdW-DF2": [-10.7, -6.5, -3.5], "r²SCAN+rVV10": [-13.1, -8.4, -5.2], "optB88-vdW": [-10.7, -6.4, -3.5], "RPBE": [-11.0, -6.7, -3.7], "range": [2.4, 2.0, 1.7], "range_without_RPBE": [2.4, 2.0, 1.7]}}, "from_the_gas": {"about": "Of an ideal gas that is trapped at every collision, and then either leaves or takes this step, on 15 sites a nm².", "collisions_per_site_and_s_at_10_Pa": [5500.0, 5000.0, 4600.0], "log10_chance_per_collision": {"rev-vdW-DF2": [-6.5, -5.8, -5.2], "r²SCAN+rVV10": [-7.4, -6.5, -5.9], "optB88-vdW": [-5.3, -4.8, -4.4], "RPBE": [-15.2, -12.9, -11.3], "range": [9.9, 8.1, 6.9], "range_without_RPBE": [2.1, 1.7, 1.5]}}}, "in_rev-vdW-DF2": {"apart": {"SiBrCl3*": "no bond to the slab", "Cl*": "Cl to 1 Si", "SiBrCl2*": "Si to 1 Si"}, "along_the_path": {"before": {"eV_against_the_top_on_the_structures_mesh": -0.75, "parting_Si2–Cl3_Å": 2.04, "bonded": "no bond to the slab"}, "top": {"eV_against_the_top_on_the_structures_mesh": 0.0, "parting_Si2–Cl3_Å": 2.59, "bonded": "Cl to 1 Si"}, "after": {"eV_against_the_top_on_the_structures_mesh": -0.92, "parting_Si2–Cl3_Å": 3.71, "bonded": "Cl to 1 Si; Br to 1 Si"}}, "at_the_top": {"bonds_to_the_slab_Å": {"Cl3–Si(s)": [2.24]}, "own_bonds_Å": {"Cl1–Si2": 2.08, "Si2–Cl3": 2.59, "Si2–Cl4": 2.09, "Si2–Br5": 2.29}, "bader_charge_e": -0.64, "bader_charges_e": {"Cl1": -0.69, "Si2": 2.02, "Cl3": -0.65, "Br5": -0.58}, "work_function_eV": {"clean": 4.63, "with_it": 4.96}, "moment_of_the_cell_μB": 0.65, "largest_move_of_a_slab_atom_Å": 0.1, "wavenumbers_cm-1": "121i 9 19 30 34 48 54 100 115 130 174 205 312 456 511", "structure_Å": "Cl1 0.00 0.00 5.65; Si2 0.34 -0.06 3.60; Cl3 2.22 1.13 2.26; Cl4 -1.35 0.73 2.66; Br5 0.47 -2.27 2.98; Si(s) 2.47 1.16 0.03"}}, "notes": ["SiBrCl3* is taken as it lands from the gas, with no full bond from its Si to the slab. A form with one may be much lower, and may be the one in which it lands on another face.", "In RPBE the reactant lies above the free molecule at this structure, so that method's rates here mean little."], "run_times": ["a search for a fragment's poses with the learned potential PET-MAD (89 atoms): 633 s on 16 vCPUs (Intel Xeon).", "a search for a step's saddles with the learned potential PET-MAD (89 atoms): 2,452 s on 16 vCPUs (Intel Xeon).", "rev-vdW-DF2 search for a saddle and its ends in our DFT code, with the learned potential PET-MAD choosing the steps, 3 runs (89 atoms): 482 to 2,992 s each on 16 vCPUs (AMD EPYC).", "rev-vdW-DF2 relaxation of a slab in our DFT code (84 atoms): 26 s on 16 vCPUs (AMD EPYC).", "rev-vdW-DF2 single point on a slab in our DFT code, with a search for lower electronic states, 3 runs (84 to 89 atoms): 15 to 708 s each on 16 vCPUs (AMD EPYC).", "r²SCAN+rVV10 single point on a slab in our DFT code, with a search for lower electronic states, 2 runs (84 to 89 atoms): 90 to 368 s each on 16 vCPUs (AMD EPYC).", "optB88-vdW single point on a slab in our DFT code, with a search for lower electronic states, 2 runs (84 to 89 atoms): 30 to 298 s each on 16 vCPUs (AMD EPYC).", "RPBE single point on a slab in our DFT code, with a search for lower electronic states, 2 runs (84 to 89 atoms): 39 to 781 s each on 16 vCPUs (Intel Xeon).", "searches for saddles and their ends with a learned potential, and not DFT (89 atoms): 31 s on one shared H100.", "rev-vdW-DF2 relaxation of a held top in our DFT code, with the learned potential PET-MAD choosing the steps (89 atoms): 50 s on 16 vCPUs (AMD EPYC).", "rev-vdW-DF2 force constants of an adsorbate by finite differences in our DFT code (89 atoms): 385 s on 16 vCPUs (AMD EPYC)."]}